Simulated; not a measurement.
{"formula": "Ag4(SeO4)I2", "space_group": "Pna2_1", "property": "electric field gradients and quadrupole couplings", "method": {"name": "r²SCAN", "program": "dft", "known_error": "In our tests on 74 crystals, 83 quadrupole couplings of various elements lay typically 10% from the measured ones, and within 25% four times in five, though small ones can be far off."}, "notes": ["The gradients are for atoms at rest. Vzz is the tensor's principal value of largest size. A coupling is the size of eQVzz/h, for the isotope's tabulated quadrupole moment Q (Stone, IAEA, INDC(NDS)-0833, 2021). A site's number counts its element's sites in the structure's order.", "Spin–orbit coupling is left out, which can move the gradients at and beside I. In our tests it moved some heavy elements' by next to nothing, and Bi's in Bi₂Se₃ by over half.", "The remaining notes are on the crystal's structure and ground state.", "r²SCAN puts Cu's and Ag's filled d levels too high, so such a compound's gap is typically 0.8 to 1.5 eV too narrow, and can close."], "caution": "Some of these results are doubtful; see the notes after them.", "values": {"sites": {"Ag1": {"Vzz_1e21_V_per_m2": -5.2, "asymmetry": 0.73}, "Ag2": {"Vzz_1e21_V_per_m2": 6.45, "asymmetry": 0.99}, "Ag3": {"Vzz_1e21_V_per_m2": -6.8, "asymmetry": 0.64}, "Ag4": {"Vzz_1e21_V_per_m2": 2.21, "asymmetry": 0.91}, "Se": {"Vzz_1e21_V_per_m2": 3.19, "asymmetry": 0.34}, "I1": {"Vzz_1e21_V_per_m2": 12.9, "asymmetry": 0.53, "Vzz_axis": "at 44° to its shortest bond (to Ag)", "isotope": "127I", "quadrupole_coupling_size_MHz": 215, "highest_NQR_line_MHz": 61.3}, "I2": {"Vzz_1e21_V_per_m2": -10.2, "asymmetry": 0.48, "Vzz_axis": "at 63° to its shortest bond (to Ag)", "isotope": "127I", "quadrupole_coupling_size_MHz": 169, "highest_NQR_line_MHz": 48.8}, "O1": {"Vzz_1e21_V_per_m2": 17.5, "asymmetry": 0.11, "isotope": "17O", "quadrupole_coupling_size_MHz": 10.8, "highest_NQR_line_MHz": 3.25}, "O2": {"Vzz_1e21_V_per_m2": 17.0, "asymmetry": 0.27, "isotope": "17O", "quadrupole_coupling_size_MHz": 10.5, "highest_NQR_line_MHz": 3.11}, "O3": {"Vzz_1e21_V_per_m2": 17.4, "asymmetry": 0.23, "isotope": "17O", "quadrupole_coupling_size_MHz": 10.7, "highest_NQR_line_MHz": 3.19}, "O4": {"Vzz_1e21_V_per_m2": 15.9, "asymmetry": 0.03, "isotope": "17O", "quadrupole_coupling_size_MHz": 9.86, "highest_NQR_line_MHz": 2.96}}}, "structure": {"cell": {"a": 9.398, "b": 13.025, "c": 7.193}, "sites": [["Ag", "4a", 0.0277, 0.0227, 0], ["Ag", "4a", 0.034, 0.7609, 0.1854], ["Ag", "4a", 0.1193, 0.4114, 0.2564], ["Ag", "4a", 0.231, 0.1938, 0.1043], ["Se", "4a", 0.1856, 0.4307, 0.7583], ["I", "4a", 0.0474, 0.8139, 0.7714], ["I", "4a", 0.2402, 0.111, 0.7348], ["O", "4a", 0.1254, 0.3663, 0.9396], ["O", "4a", 0.1268, 0.3697, 0.5716], ["O", "4a", 0.1362, 0.5518, 0.7598], ["O", "4a", 0.1351, 0.9268, 0.2553]], "relaxed_in": "r²SCAN", "starting_structure": "a measured one from the Crystallography Open Database"}, "ground_state": {"method": "r²SCAN", "program": "dft", "energy_above_hull_meV_per_atom": 6, "magnetic_order": "none"}, "notes_on_the_results": {"notes": ["By Löwdin's projections, I1's p orbital along the axis of Vzz holds 1.76 electrons, and the two across it 1.83 each on average; I2's p orbital along the axis of Vzz holds 1.84 electrons, and the two across it 1.79 each on average. These counts move charge from anions to cations, so they compare only between sites with like neighbours, and to about 0.03 electron. In our tests an imbalance of under 0.2 electron followed the gradient poorly.", "Where the asymmetry is near 1, Vzz's sign and axis say little."]}, "run_times": {"this_property": ["r²SCAN single point with electric field gradients (44 atoms, 48 k-points): 89 s on 16 vCPUs (Intel Xeon).", "r²SCAN single point (44 atoms, 48 k-points): 2.8 min on 16 vCPUs (Intel Xeon).", "Together these used 68 vCPU-minutes."]}}